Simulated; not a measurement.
{"formula": "BaUI6", "space_group": "Cc", "property": "spontaneous polarisation and its reversal", "method": {"name": "r²SCAN+rVV10, by the Berry phase along a path from a relaxed non-polar structure, at 0 K", "program": "The DFT code, with our own scripts for that structure, the path, the branch and the barrier", "known_error": "In our tests on 22 ferroelectric phases, the polarisation at 0 K was typically 28% from the one measured at finite temperature and usually too high, by half or more in all five with barriers under 5 meV per atom. At worst it was 6.6 times the measured one in SrBi₂Ta₂O₉ and 3.5 times in Sn₂P₂S₆, or 1.9 and 2.3 times other published values, which we took up only after seeing those misses. No measurement tests the barrier or the field."}, "notes": ["The polarisation is the change from the reference, a non-polar structure halfway to the reversed crystal, on the one branch that the Berry phase follows over 7 points of a path from there to the crystal, which are interpolated and not relaxed. It is the charge that this route carries, and one that moves other atoms, or turns whole molecules, can give another size or the opposite sign.", "The components add as vectors along the cell's oblique axes, and so aren't projections.", "The reference was relaxed with its symmetry held, and is given with its own axes, origin and order of sites.", "The shifts of the crystal's sites run from the reference to the crystal, and are measured from the mean of the I atoms.", "The reference is the top of the path. Another route could be easier.", "The ideal field comes from the path's steepest slope of the energy against the polarisation, with the whole crystal turning over at once. Real crystals switch at far lower fields, by moving the walls between domains, if they don't break down first.", "The search went on to far references, which take a large shear, or a shift of over 1.2 Å for some atom or 0.56 Å as a root mean square.", "References were sought only in the crystal's primitive cell. An antipolar order that needs a larger cell wasn't tried, and could lie far lower, even below the crystal.", "Spin–orbit coupling, which the path leaves out, may narrow the gap along it, and if it closes the gap the polarisation doesn't hold.", "The tests that give the known error had no compound of U.", "The remaining notes are on the crystal's structure and ground state.", "A partly filled 5f shell has several states in r²SCAN, and a calculation can end in one that is up to 0.1 eV per atom above the lowest, with another gap and another ranking of the magnetic orders.", "The ground state's moments on uranium are the spins alone, without the orbital moments that spin–orbit coupling brings. The real moments on uranium, and their order, may be quite different, or they may vanish.", "r²SCAN puts the filled 5f levels of uranium too high and the empty ones too low, so the real gap may be much wider than r²SCAN's, as it was by 1.5 to 2 eV in our tests of three dioxides.", "With spin–orbit coupling a gap in r²SCAN+rVV10 is usually too narrow, so it needn't be nearer the real one than the gap without.", "r²SCAN+rVV10 can choose the wrong magnetic order, or give one to a crystal that really has none."], "caution": "The crystal's structure or ground state is in some doubt; see the notes after the results.", "values": {"spontaneous_polarisation_μC_per_cm2": 5.5, "switching_barrier_upper_bound_meV_per_atom": 9.2, "polar_well_depth_upper_bound_meV_per_atom": 9.2, "ideal_switching_field_upper_bound_MV_per_cm": 13.6, "its_components_along_the_axes_μC_per_cm2": {"a": -2.4, "c": -5.5}, "quanta_between_branches_μC_per_cm2": {"a": 17.7, "c": 28.8}, "shifts_along_the_polarisation_Å": {"Ba": 0.83, "U": -0.09, "I1": 0.09, "I2": 0.0, "I3": -0.16, "I4": 0.0, "I5": 0.12, "I6": -0.05}, "reference_band_gap_eV": 0.88, "reference_energy_above_the_crystal_meV_per_atom": 9.2, "reference_structure": {"space_group": "C2/c", "cell": {"a": 8.518, "b": 13.275, "c": 14.096, "beta": 103.53}, "sites": [["Ba", "4e", 0, 0.0622, 0.25], ["U", "4e", 0, 0.4176, 0.25], ["I", "8f", 0.1004, 0.4196, 0.6292], ["I", "8f", 0.12, 0.2631, 0.1269], ["I", "8f", 0.1725, 0.0888, 0.6055]]}}, "structure": {"cell": {"a": 8.289, "b": 13.731, "c": 13.499, "beta": 102.4}, "sites": [["Ba", "4a", 0, 0.078, 0], ["U", "4a", 0.0277, 0.4174, 0.0713], ["I", "4a", 0.0802, 0.4114, 0.4431], ["I", "4a", 0.1848, 0.2891, 0.935], ["I", "4a", 0.1951, 0.1201, 0.433], ["I", "4a", 0.3766, 0.4421, 0.2054], ["I", "4a", 0.3652, 0.0607, 0.1838], ["I", "4a", 0.4428, 0.2538, 0.6857]], "relaxed_in": "r²SCAN+rVV10", "starting_structure": "a calculated one from the Materials Project"}, "ground_state": {"method": "r²SCAN+rVV10", "program": "dft", "energy_above_hull_meV_per_atom": 26, "magnetic_order": "ferromagnetic", "kind_of_order_is_decided_in_this_method": false}, "notes_on_the_results": {"notes": ["The path has a gap at every point that was calculated.", "A far one, in space group P-1, lies 109 meV per atom above the crystal. It gives no polarisation, since the unrelaxed points of so long a path would hold the crystal at under 97% of its volume, and this project calculates it at normal pressure only.", "The remaining notes are on the crystal's structure and ground state.", "The crystal's relaxation moved far from the starting structure.", "The crystal's strongest bonds, judged by their lengths, formed layers before its relaxation, and now form a three-dimensional network.", "The magnetic order is undecided, since the lowest states are too close to rank with confidence."]}, "run_times": {"this_property": ["r²SCAN+rVV10 relaxation, 4 runs (16 atoms, spin-polarised): from 8.4 min (48 k-points, 2 steps) to 29 min (30 k-points, 16 steps) on 16 vCPUs, summing to 62 min.", "r²SCAN+rVV10 single point with band energies, 2 runs (16 atoms, 48 k-points, spin-polarised): 80 s (bands at 26 k-points) and 1.9 min (bands at 73 k-points) on 16 vCPUs (Intel Xeon).", "r²SCAN+rVV10 single point with Berry-phase polarisation, 7 runs (16 atoms, 32 k-points, spin-polarised): 4.6 to 13 min each on 16 vCPUs (Intel Xeon), summing to 61 min.", "r²SCAN+rVV10 single point with Berry-phase polarisation, with its SCF unconverged (16 atoms, 32 k-points, spin-polarised): 6.5 min on 16 vCPUs (Intel Xeon).", "r²SCAN+rVV10 relaxation, unconverged (16 atoms, 32 k-points, spin-polarised, 30 steps): 2.1 h on 16 vCPUs (Intel Xeon).", "Together these used 69 vCPU-hours."]}}